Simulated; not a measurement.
{"material": "amorphous SiO₂/largely crystalline HfO₂ with an oxide layer of 75% B and 25% Zr", "family": "dipole layers between amorphous silica and largely crystalline hafnia", "design": {"dopant": "B", "codopant": "Zr", "share": 25}, "added_cations_1e14_per_cm2": {"B": 5.44, "Zr": 1.81}, "method": "Learned potentials made this structure. NEP89 quenched the two films, and PET-MAD relaxed them, and then, with every mass set to 25 u, melted the middle of the stack at 5000 K, held it at 3200 K for 4.5 ps, cooled it to 1400 K in 9 ps and then to 100 K, and relaxed it. r²SCAN at 500 eV (PAW, Γ point, dipole correction) then relaxed it for up to 12 steps, towards 0.12 eV/Å. Atoms tagged 0 stayed where the potentials put them, and those tagged 2 moved as one body. The undoped stacks' and crystalline oxides' values were calculated beforehand in the DFT code, with the same PAW files. A threshold shift is the vacuum step of a blank, which is the same stack with a layer of HfO₂, less this stack's.", "check_against_measurements": "This method missed its check: for six elements, differences between mean shifts were 0.32 V off, where 0.25 was allowed and predicting no change gives 0.44. That supports a large change's direction, and not its size. The other quantities are unchecked. No measured shift was compared for B. No measured shift was compared for Zr.", "limits": "There is no silicon channel, gate metal or fixed charge, and the layer was put at the interface by hand. The potentials have no explicit long-range electrostatics. PET-MAD's energies favour large dipoles more than r²SCAN's do, so it probably exaggerates differences between layers. The slab's free faces can set its gap. The melt's height is fixed by an assumed volume for each oxide, which the added thickness mostly repeats.", "note": "This is one small glass. Its step scatters from glass to glass by 0.6 to 1.2 V, depending on the layer, so only the mean of many is a prediction. A state's shares are as the DFT code divides it among the atoms, and another division would give other shares.", "zero_of_the_shifts": "The blank only adds HfO₂ to HfO₂, which should shift nothing, yet its vacuum step lies 0.26 ± 0.05 V from that of the stack with no layer, for an unknown cause. So the zero of these shifts is unsure by about that much, and those from the blank were mostly more negative than the measured ones. This layer's mean shift is negative from the blank and positive from the stack with no layer, so the calculation doesn't show which way it moves a threshold.", "threshold_shift_of_all_cells_V": {"mean": -0.006, "standard_error": 0.083, "cells": 126, "mean_from_the_stack_with_no_layer": 0.252}, "r2SCAN": {"vacuum_step_hafnia_less_silica_eV": -1.723, "slab_gap_eV": 4.002, "highest_filled_state_shares": {"O": 0.95, "Si": 0.0, "Hf": 0.04, "Zr": 0.0, "B": 0.0}, "lowest_empty_state_shares": {"O": 0.39, "Si": 0.0, "Hf": 0.61, "Zr": 0.0, "B": 0.0}, "threshold_shift_V": -0.099, "largest_force_left_eV_per_angstrom": 0.103, "dopants": {"B": {"effective_coordination_number": 2.96, "oxygen_bond_angstrom": 1.371, "share_of_its_oxygens_on_Si": 0.39, "share_of_its_oxygens_on_Hf": 0.61}, "Zr": {"effective_coordination_number": 4.88, "oxygen_bond_angstrom": 2.047, "share_of_its_oxygens_on_Si": 0.7, "share_of_its_oxygens_on_Hf": 0.5}}, "Si_O_Si_bridges": 38, "oxygens_on_one_Si": 20, "O_O_bonds": 0}, "structure_from_the_learned_potentials": {"cell_angstrom": [10.5, 10.5, 29.0], "elements": "O O Si O O O O O O Si Si Si Si O O Si O Si O O O Si Si O O Si O O Si O O O O Si O Si Si O O Si O O O O O O O O Si O O O Si O O O O Si Si Si Si O Si Si O O O O O Si O O Hf O O Hf O Hf Hf O O O Hf Hf O O Hf O Hf O Hf O O O Hf O Hf O O O O O Hf O O O O O O O O O O O O O O O O Hf O O Hf Hf O O O Hf O O Hf Hf O O O Hf O O Hf Hf O Hf Hf Hf O Zr O B O O B O O B Zr O O B B O O O O B O", "tags": "110010010100100011101110111010101001111001101001011001010110000100111010212121212121211122222212111112212222111211112111111211222211222212212122111111111111111111111", "positions_angstrom": [[3.808, 0.928, 14.854], [4.384, 8.719, 9.985], [0.344, 5.976, 6.336], [9.718, 9.804, 5.525], [5.701, 4.487, 10.761], [4.152, 6.838, 8.023], [7.251, 0.693, 5.409], [9.294, 1.987, 9.93], [0.529, 8.757, 7.643], [8.258, 9.377, 10.594], [0.458, 9.596, 9.015], [3.5, 6.407, 6.596], [2.778, 5.498, 11.239], [6.832, 5.11, 6.886], [0.654, 3.058, 8.068], [5.507, 4.121, 6.754], [7.083, 10.246, 9.863], [5.07, 6.842, 15.478], [7.992, 5.691, 9.326], [6.113, 8.684, 8.029], [1.242, 2.06, 10.734], [4.682, 3.682, 9.83], [8.214, 6.371, 10.818], [4.323, 5.068, 6.139], [0.757, 7.726, 12.583], [0.906, 9.115, 13.42], [9.768, 2.093, 12.466], [5.189, 3.599, 8.262], [0.338, 2.048, 9.365], [5.562, 2.706, 5.882], [3.196, 4.353, 10.124], [8.28, 10.356, 7.612], [6.192, 7.81, 16.212], [6.818, 10.139, 8.295], [4.544, 0.043, 5.492], [8.151, 0.43, 16.547], [0.819, 1.617, 12.268], [4.442, 7.72, 14.296], [9.604, 9.161, 9.748], [5.759, 1.071, 6.046], [3.595, 9.379, 7.643], [2.68, 6.922, 10.481], [7.465, 5.725, 12.103], [9.48, 6.137, 7.266], [7.78, 1.078, 15.146], [8.721, 3.647, 7.616], [3.735, 7.748, 5.634], [1.715, 9.247, 9.957], [0.486, 8.895, 6.009], [8.648, 10.427, 11.758], [7.661, 7.918, 10.868], [1.92, 6.02, 6.814], [4.563, 8.34, 8.447], [7.206, 2.084, 11.486], [1.916, 9.595, 5.564], [4.706, 2.161, 10.532], [0.292, 7.362, 5.44], [2.932, 8.494, 10.676], [5.64, 1.84, 11.811], [8.717, 0.44, 6.141], [3.476, 9.358, 6.015], [0.119, 4.393, 5.857], [10.071, 3.192, 6.851], [8.696, 1.53, 11.392], [9.642, 1.796, 6.139], [0.574, 0.648, 8.639], [3.134, 9.065, 12.148], [0.925, 10.497, 12.548], [5.524, 2.922, 13.112], [8.234, 5.179, 7.753], [5.341, 0.481, 12.655], [5.866, 0.78, 7.642], [6.648, 5.908, 22.064], [2.962, 5.688, 19.852], [4.899, 7.022, 21.773], [4.978, 9.914, 19.391], [6.646, 4.535, 23.536], [1.321, 8.57, 19.833], [1.4, 3.245, 23.164], [5.388, 5.282, 18.46], [3.15, 4.536, 23.535], [5.604, 5.404, 14.946], [8.399, 8.495, 23.16], [2.184, 2.16, 15.233], [1.401, 9.75, 21.578], [4.024, 9.31, 17.57], [7.936, 7.667, 19.503], [10.054, 9.216, 14.36], [3.148, 5.908, 22.062], [3.148, 9.785, 23.536], [10.149, 0.662, 22.06], [10.149, 4.538, 23.537], [3.149, 2.095, 23.591], [6.649, 7.345, 23.589], [4.0, 6.98, 18.71], [1.4, 4.499, 21.581], [2.183, 9.272, 16.823], [1.55, 0.659, 16.477], [7.032, 3.663, 19.133], [1.711, 2.363, 13.359], [5.778, 9.848, 15.036], [8.397, 4.5, 21.582], [8.399, 3.244, 23.164], [1.918, 7.533, 18.131], [10.149, 2.097, 23.588], [3.148, 7.344, 23.587], [4.899, 1.773, 21.774], [10.149, 7.348, 23.588], [6.956, 9.912, 17.07], [10.43, 5.839, 19.772], [3.416, 8.517, 19.959], [8.397, 9.749, 21.576], [4.039, 6.404, 16.697], [1.957, 2.405, 18.978], [3.171, 3.74, 15.665], [4.153, 2.716, 18.205], [8.398, 7.024, 21.773], [8.415, 6.902, 17.843], [9.899, 8.288, 19.448], [4.072, 9.597, 13.769], [0.333, 8.139, 16.343], [5.975, 8.182, 19.206], [0.344, 1.389, 18.157], [6.648, 0.659, 22.064], [9.478, 9.99, 16.536], [6.655, 0.686, 19.886], [10.148, 9.788, 23.53], [1.4, 8.495, 23.16], [4.898, 9.746, 21.579], [1.4, 1.776, 21.774], [8.237, 2.153, 19.583], [10.364, 6.598, 17.719], [4.9, 4.497, 21.579], [6.65, 2.095, 23.59], [6.649, 9.786, 23.535], [4.899, 8.492, 23.163], [7.015, 5.9, 19.991], [8.398, 1.776, 21.773], [3.148, 0.659, 22.065], [1.218, 4.322, 19.527], [1.398, 7.025, 21.772], [4.689, 4.126, 16.805], [10.148, 5.91, 22.065], [4.9, 3.244, 23.162], [1.315, 4.912, 17.6], [5.73, 4.977, 12.717], [0.548, 2.926, 16.452], [0.435, 6.541, 11.898], [10.051, 3.179, 19.109], [1.358, 10.07, 18.569], [6.486, 4.892, 19.192], [1.28, 5.445, 11.9], [9.918, 5.122, 16.373], [3.309, 2.022, 18.969], [5.862, 1.512, 14.7], [9.797, 6.433, 11.17], [3.877, 5.534, 12.421], [10.066, 9.082, 15.698], [6.269, 9.158, 16.103], [3.579, 0.914, 19.757], [8.622, 1.472, 17.7], [5.924, 2.832, 16.092], [2.137, 9.205, 14.58], [0.388, 4.265, 16.724], [9.927, 0.825, 19.932]]}, "structure_after_r2SCAN": {"cell_angstrom": [10.5, 10.5, 29.0], "elements": "O O Si O O O O O O Si Si Si Si O O Si O Si O O O Si Si O O Si O O Si O O O O Si O Si Si O O Si O O O O O O O O Si O O O Si O O O O Si Si Si Si O Si Si O O O O O Si O O Hf O O Hf O Hf Hf O O O Hf Hf O O Hf O Hf O Hf O O O Hf O Hf O O O O O Hf O O O O O O O O O O O O O O O O Hf O O Hf Hf O O O Hf O O Hf Hf O O O Hf O O Hf Hf O Hf Hf Hf O Zr O B O O B O O B Zr O O B B O O O O B O", "tags": "110010010100100011101110111010101001111001101001011001010110000100111010212121212121211122222212111112212222111211112111111211222211222212212122111111111111111111111", "positions_angstrom": [[3.864, 1.034, 14.802], [4.396, 8.724, 9.984], [0.344, 5.976, 6.336], [9.718, 9.804, 5.525], [5.731, 4.53, 10.724], [4.152, 6.838, 8.023], [7.251, 0.693, 5.409], [9.304, 1.976, 9.912], [0.529, 8.757, 7.643], [8.265, 9.384, 10.602], [0.458, 9.596, 9.015], [3.5, 6.407, 6.596], [2.82, 5.551, 11.244], [6.832, 5.11, 6.886], [0.654, 3.058, 8.068], [5.507, 4.121, 6.754], [7.081, 10.236, 9.866], [5.166, 6.985, 15.394], [8.027, 5.7, 9.319], [6.113, 8.684, 8.029], [1.257, 2.128, 10.699], [4.686, 3.729, 9.814], [8.295, 6.377, 10.801], [4.323, 5.068, 6.139], [0.787, 7.789, 12.536], [0.96, 9.194, 13.337], [9.779, 2.133, 12.446], [5.189, 3.599, 8.262], [0.345, 2.053, 9.349], [5.562, 2.706, 5.882], [3.212, 4.403, 10.125], [8.28, 10.356, 7.612], [6.28, 7.964, 16.129], [6.818, 10.139, 8.295], [4.544, 0.043, 5.492], [8.224, 0.574, 16.445], [0.834, 1.689, 12.224], [4.497, 7.848, 14.232], [9.608, 9.168, 9.753], [5.759, 1.071, 6.046], [3.595, 9.379, 7.643], [2.67, 6.954, 10.461], [7.586, 5.685, 12.082], [9.48, 6.137, 7.266], [7.856, 1.212, 15.04], [8.721, 3.647, 7.616], [3.735, 7.748, 5.634], [1.721, 9.27, 9.943], [0.486, 8.895, 6.009], [8.649, 10.447, 11.758], [7.706, 7.914, 10.9], [1.92, 6.02, 6.814], [4.563, 8.34, 8.447], [7.229, 2.116, 11.444], [1.916, 9.595, 5.564], [4.706, 2.209, 10.492], [0.292, 7.362, 5.44], [2.935, 8.522, 10.658], [5.662, 1.899, 11.745], [8.717, 0.44, 6.141], [3.476, 9.358, 6.015], [0.119, 4.393, 5.857], [10.071, 3.192, 6.851], [8.715, 1.544, 11.377], [9.642, 1.796, 6.139], [0.574, 0.648, 8.639], [3.127, 9.113, 12.122], [0.959, 10.571, 12.465], [5.546, 2.988, 13.038], [8.234, 5.179, 7.753], [5.358, 0.545, 12.582], [5.866, 0.78, 7.642], [6.797, 6.071, 21.942], [3.092, 5.852, 19.735], [5.048, 7.185, 21.65], [5.131, 10.062, 19.264], [6.796, 4.698, 23.414], [1.473, 8.706, 19.726], [1.55, 3.408, 23.042], [5.511, 5.427, 18.352], [3.299, 4.698, 23.412], [5.71, 5.544, 14.878], [8.549, 8.658, 23.037], [2.268, 2.3, 15.148], [1.551, 9.913, 21.455], [4.135, 9.461, 17.454], [8.094, 7.8, 19.391], [10.097, 9.29, 14.262], [3.297, 6.071, 21.939], [3.298, 9.948, 23.414], [10.298, 0.825, 21.938], [10.298, 4.701, 23.414], [3.299, 2.258, 23.468], [6.799, 7.507, 23.466], [4.143, 7.13, 18.598], [1.55, 4.662, 21.458], [2.282, 9.418, 16.725], [1.61, 0.803, 16.376], [7.155, 3.814, 19.029], [1.746, 2.448, 13.291], [5.845, 9.975, 14.932], [8.547, 4.663, 21.459], [8.549, 3.407, 23.041], [2.048, 7.684, 18.024], [10.298, 2.259, 23.466], [3.298, 7.507, 23.464], [5.048, 1.936, 21.651], [10.298, 7.51, 23.465], [6.981, 10.112, 16.984], [10.566, 5.991, 19.668], [3.572, 8.67, 19.844], [8.547, 9.912, 21.454], [4.134, 6.547, 16.602], [2.086, 2.544, 18.87], [3.281, 3.867, 15.58], [4.279, 2.842, 18.091], [8.548, 7.187, 21.65], [8.544, 7.03, 17.734], [10.046, 8.435, 19.338], [4.11, 9.71, 13.692], [0.429, 8.289, 16.256], [6.144, 8.352, 19.1], [0.469, 1.53, 18.053], [6.798, 0.822, 21.941], [9.491, 10.066, 16.427], [6.797, 0.847, 19.776], [10.298, 9.951, 23.407], [1.55, 8.658, 23.038], [5.048, 9.909, 21.456], [1.55, 1.939, 21.651], [8.373, 2.312, 19.468], [10.501, 6.748, 17.601], [5.049, 4.66, 21.456], [6.799, 2.257, 23.467], [6.799, 9.948, 23.412], [5.049, 8.655, 23.04], [7.145, 6.047, 19.875], [8.548, 1.938, 21.65], [3.298, 0.822, 21.942], [1.346, 4.462, 19.411], [1.548, 7.187, 21.649], [4.812, 4.265, 16.69], [10.297, 6.073, 21.942], [5.049, 3.406, 23.04], [1.428, 5.068, 17.494], [5.809, 5.033, 12.668], [0.65, 3.089, 16.347], [0.496, 6.584, 11.884], [10.177, 3.338, 18.998], [1.476, 10.21, 18.469], [6.61, 5.04, 19.082], [1.346, 5.491, 11.952], [10.07, 5.307, 16.204], [3.434, 2.154, 18.86], [5.923, 1.606, 14.621], [9.886, 6.452, 11.113], [3.957, 5.627, 12.387], [10.114, 9.185, 15.598], [6.327, 9.315, 16.016], [3.714, 1.058, 19.656], [8.75, 1.606, 17.585], [6.022, 2.956, 15.98], [2.173, 9.333, 14.508], [0.506, 4.431, 16.592], [10.07, 0.991, 19.823]]}, "run_times": ["melt and quench of 2 cells with the learned potential PET-MAD, 64 runs (165 atoms): 2,003 to 8,393 s each on 4 vCPUs (AMD EPYC, Intel Xeon).", "r²SCAN relaxation, 128 runs (165 atoms): 113 to 844 s each on 16 vCPUs (AMD EPYC, Intel Xeon).", "HSE06 single point, 4 runs (165 atoms): 447 to 680 s each on 16 vCPUs (AMD EPYC, Intel Xeon)."]}